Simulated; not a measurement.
{"step": "SiH2Cl2* → SiH2Cl* + Cl*", "covered_by": "PF3*, 5 in the cell, or 3.7 a nm²", "face": "Mo₃Si(110)", "about": "Part of a network of reactions for the thermal atomic layer deposition of Mo3Si on itself. The slab was cut from the crystal at rev-vdW-DF2's lattice (a = 4.891 Å), and is 6.7 Å thick, with its lowest 44% of atoms held and Si outermost. In rev-vdW-DF2 it had the lowest surface energy of 15 endings of 5 low-index faces that aren't polar, each in its smallest cell, at chemical potentials midway between those of the film's equilibria with its two neighbouring solids. In rev-vdW-DF2's tests of this slab with Cl, CO and an adatom, a finer k-mesh than the energies' moved an energy of adsorption by up to 0.008 eV (0.5%), a wider cell (where the site was the same) by 0.005 eV (0.3%), and more held layers by 0.05 eV (3.1%), where the percentages are of those energies' mean size.", "method": "Plane-wave PAW DFT in our DFT code. rev-vdW-DF2 made the structures and vibrations, from starts that learned potentials proposed, and r²SCAN+rVV10, optB88-vdW and RPBE are single points on those structures. optB88-vdW is close kin to rev-vdW-DF2, so their agreement shows little. RPBE has no dispersion, so it binds large fragments too weakly, to the slab and to each other. A star marks what is adsorbed. Energies are electronic, with no zero-point energy unless they say so. PET-MAD ran with D3 dispersion. The slab is Mo48Si24, with its lowest 32 atoms held, in a cell of 1.35 nm² by 25 Å, with a dipole correction. Its k-mesh is 2×2 shifted for structures and 3×3 shifted for energies, which are extrapolated from a Gaussian smearing of 0.2 eV. Each energy had a search for lower electronic states. rev-vdW-DF2's also tested for a magnet, and the other methods have spin only where it found one. In a bond or a structure the slab's atoms are marked (s) and the layer's (l), and z is from the slab's highest atom under the layer alone. Atoms count as bonded within 1.22 times the sum of their covalent radii plus 0.1 Å, and hollows of different stacking aren't told apart. Wavenumbers are with the slab held still, so by the reduced mass the stretch of a bond to one of its atoms is too low, by up to about half where that atom is much the lighter. The layer is held still too, so the stretch of a heavy atom's bond to one of its light atoms can be several times too low. The layer's copies are spectators, and whatever the equation names is added to them. Every structure has that same count, which stay whole on the slab but are arranged anew, and its energy is taken against the layer alone, as its own search arranged it, which needn't be the lowest way. What is added can squeeze the spectators into the rest of a small cell, which can cost more than on a wide face at this coverage. Only a metal atom that is added, bare or in a complex, may bond to spectators, and not if one of its ligands is their like. Any other bond to one counts as another species, and so as another step. Whether such a layer would form, or last at a process's temperature, isn't tested here. Each reactant and product is at its lowest found, in a cell of its own with the whole layer. But SiH2Cl2* was sought by landing the free molecule, so a lower form may lie behind a barrier. A path may pass through such a form, and the values still count from the given one.", "the_layer_alone_in_rev-vdW-DF2": {"copies_by_their_bonds": {"P to 1 Mo": 5}}, "search": "The learned potential PET-MAD began 18 scans and 40 guesses with the bonds half made, tried tops in 64 further arrangements of the spectators, and refined the lowest. DFT tried 2 of its lowest paths, and a lower one may exist. Moves between sites, of the spectators too, are taken to be faster than the step.", "known_errors": ["Against 15 barriers of small molecules on Ru, Rh, Ir and NiAl, derived from measurements (three are those of functionals that match molecular beams, one of them RPBE), the mean absolute error was 0.41 eV (46% of the mean size) in rev-vdW-DF2, 0.50 (55%) in r²SCAN+rVV10, 0.35 (39%) in optB88-vdW and 0.16 (18%) in RPBE. On average rev-vdW-DF2 put the 7 from the gas 0.56 eV (77%) too low, the 5 splittings on the surface 0.29 eV (31%) too low and the 3 recombinations 0.28 eV (22%) too high. In rev-vdW-DF2, 29 differences between them of over 0.2 eV (0.87 on average) were 58% off, and 86% had the right sign. So rev-vdW-DF2 missed our pass mark (0.2 eV and 25%, with differences under 50% off and 85% right in sign). RPBE met it. Trends between faces are barely tested. No measured case had a halogen, a precursor or a large ligand, or was on Mo or a silicide.", "That check is of clean faces. Among spectators only two values were checked, water's binding among O on Ru and CO's barrier to burning among O on Rh (with 0.44 of a layer, against the measured 0.5), and the mean absolute error was 0.18 eV (20% of the mean size) in rev-vdW-DF2, 0.33 (37%) in r²SCAN+rVV10, 0.18 (21%) in optB88-vdW and 0.27 (30%) in RPBE. These are too few for a pass.", "A lower arrangement may exist. A fragment that is no step's reactant has seldom had such a start.", "Of 161 random states and tops on covered faces, a search twice as long from another seed found one lower by over 0.1 eV for 29 (18%), by 1.12 eV at most, and only a higher one for 25. It found one for 1 of the 2 that had none.", "In 14 random cases with no spin in the narrower cells, VASP's r²SCAN+rVV10 gave the saddles' heights over their two ends within 0.008 eV of this program's on average (1.0% of their mean size), and 0.04 eV at worst."], "outcome": "The top is a saddle that was converged on DFT's forces, with a negative curvature along its mode. DFT relaxations from its two sides gave the structures before and after it. Those could stop at 0.05 eV/Å, so either may be a shelf and no true minimum.", "top_above_the_reactants_eV": {"covered": {"rev-vdW-DF2": 0.39, "r²SCAN+rVV10": 0.49, "optB88-vdW": 0.31, "RPBE": 0.79, "range": "0.48 eV, 97% of their mean size (0.18 eV without RPBE)"}, "clean": {"rev-vdW-DF2": 0.31, "r²SCAN+rVV10": 0.32, "optB88-vdW": 0.33, "RPBE": 0.35}}, "top_above_the_free_molecule_eV": {"covered": {"rev-vdW-DF2": -0.36, "r²SCAN+rVV10": -0.4, "optB88-vdW": -0.37, "RPBE": 1.36, "range": "1.76 eV, 283% of their mean size (0.04 eV without RPBE)", "signs": "differ, but only by RPBE's"}, "clean": {"rev-vdW-DF2": -1.25, "r²SCAN+rVV10": -1.35, "optB88-vdW": -1.11, "RPBE": -0.42}}, "top_above_the_products_eV": {"covered": {"rev-vdW-DF2": 0.64, "r²SCAN+rVV10": 0.69, "optB88-vdW": 0.55, "RPBE": 0.96, "range": "0.41 eV, 58% of their mean size (0.14 eV without RPBE)"}, "clean": {"rev-vdW-DF2": 0.21, "r²SCAN+rVV10": 0.09, "optB88-vdW": 0.29, "RPBE": 0.18}}, "reaction_energy_eV": {"covered": {"rev-vdW-DF2": -0.25, "r²SCAN+rVV10": -0.2, "optB88-vdW": -0.24, "RPBE": -0.17, "range": "0.08 eV, 37% of their mean size (0.05 eV without RPBE)", "signs": "agree"}, "clean": {"rev-vdW-DF2": 0.11, "r²SCAN+rVV10": 0.23, "optB88-vdW": 0.04, "RPBE": 0.17}}, "rise_of_the_top_from_the_clean_face_eV": {"rev-vdW-DF2": 0.9, "r²SCAN+rVV10": 0.95, "optB88-vdW": 0.73, "RPBE": 1.78, "range": "1.05 eV, 96% of their mean size (0.22 eV without RPBE)", "signs": "agree"}, "entrance": "PET-MAD pressed the molecule through the layer onto the slab and lifted it off in several ways, and DFT relaxed only the highest point of the lowest one or two, with the height of its centre held and springs that keep its bonds from stretching far, which can raise it. A point whose layer then moved by over 0.8 Å is passed over, so the easiest way in may be lower. It lay 4.7 Å from the slab, and at -0.14 eV against the free molecule in rev-vdW-DF2. So no clear barrier over the gas was seen, but the potential may hide one further in.", "rates": {"about": "By transition-state theory, at kT/h over the highest in free energy of the top and the two sides, with no tunnelling, diffusion or count of equivalent paths. Where two fragments meet, a constant is per site, and is to be multiplied by both coverages. The adsorbate's atoms vibrate harmonically on a rigid slab, with imaginary modes and those under 50 cm⁻¹ raised to that, which understates the entropy of what is loosely bound. They leave out the layer's own vibrations and the entropy of its arrangements.", "°C": [200, 300, 400], "forward": {"rev-vdW-DF2_zero_point_change_to_the_top_eV": -0.02, "rev-vdW-DF2_prefactor_over_the_top_at_300_°C_per_s": "5.8e+12", "log10_rate_constant_per_s": {"rev-vdW-DF2": [8.8, 9.6, 10.1], "r²SCAN+rVV10": [7.8, 8.7, 9.3], "optB88-vdW": [9.7, 10.3, 10.7], "RPBE": [4.6, 6.0, 7.1], "range": [5.1, 4.3, 3.6], "range_without_RPBE": [1.9, 1.6, 1.4]}}, "backward": {"rev-vdW-DF2_zero_point_change_to_the_top_eV": 0.01, "rev-vdW-DF2_prefactor_over_the_top_at_300_°C_per_s": "2.1e+12", "log10_rate_constant_per_s": {"rev-vdW-DF2": [5.4, 6.6, 7.4], "r²SCAN+rVV10": [4.9, 6.2, 7.1], "optB88-vdW": [6.3, 7.4, 8.1], "RPBE": [2.0, 3.8, 5.1], "range": [4.3, 3.6, 3.0], "range_without_RPBE": [1.4, 1.2, 1.0]}}, "from_the_gas": {"about": "Of an ideal gas that is trapped at every collision, and then either leaves or takes this step, on 15 sites a nm². It assumes a free way to where the path begins, which may be a ready hole in the layer, so the real chance may be orders of magnitude lower.", "collisions_per_site_and_s_at_10_Pa": [8000.0, 7300.0, 6700.0], "log10_chance_per_collision_if_the_way_in_is_free": {"rev-vdW-DF2": [-1.3, -1.8, -2.1], "r²SCAN+rVV10": [-0.8, -1.4, -1.8], "optB88-vdW": [-1.1, -1.6, -2.0], "RPBE": [-19.5, -16.9, -15.0], "range": [18.7, 15.5, 13.2], "range_without_RPBE": [0.5, 0.4, 0.3]}}}, "in_rev-vdW-DF2": {"apart": {"SiH2Cl2*": "Si to 2 Mo and 2 Si; H to 1 Mo (×2)", "Cl*": "Cl to 1 Mo and 1 Si", "SiH2Cl*": "Si to 3 Mo and 1 Si; H to 1 Mo"}, "along_the_path": {"before": {"eV_against_the_top_on_the_structures_mesh": -0.26, "parting_Si2–Cl5_Å": 2.33, "bonded": "Cl to 1 Mo (×2); Si to 1 Mo and 1 Si; H to 1 Mo"}, "top": {"eV_against_the_top_on_the_structures_mesh": 0.0, "parting_Si2–Cl5_Å": 3.49, "bonded": "Cl to 1 Mo; Si to 1 Mo and 1 Si; H to 1 Mo; Cl to 1 Mo and 1 Si"}, "after": {"eV_against_the_top_on_the_structures_mesh": -0.02, "parting_Si2–Cl5_Å": 3.73, "bonded": "Cl to 1 Mo; Si to 1 Mo and 1 Si; H to 1 Mo; Cl to 1 Mo and 1 Si"}}, "at_the_top": {"bonds_to_the_slab_Å": {"Cl1–Mo(s)": [2.73], "Si2–Si(s)": [2.27], "Si2–Mo(s)": [2.64], "H3–Mo(s)": [1.87], "Cl5–Si(s)": [2.54], "Cl5–Mo(s)": [2.54]}, "own_bonds_Å": {"Cl1–Si2": 2.15, "Si2–H3": 1.62, "Si2–H4": 1.49}, "bader_charge_e": -0.86, "bader_charges_e": {"Cl1": -0.69, "Si2": 1.55, "H3": -0.58, "H4": -0.59, "Cl5": -0.56}, "work_function_eV": {"the_layer_alone": 5.36, "with_it": 5.17}, "wavenumbers_cm-1": "23i 91 117 119 142 173 225 317 392 417 547 702 1379 1434 2177", "to_the_nearest_spectators_Å": ["Cl1–F(l) 2.84", "Cl5–F(l) 3.27", "Si2–F(l) 3.29"], "structure_Å": "Cl1 0.00 0.00 2.21; Si2 -2.01 0.62 1.78; H3 -2.89 -0.71 1.46; H4 -2.60 1.03 3.08; Cl5 -4.04 3.46 1.81; Mo(s) 0.16 -0.26 -0.51; Mo(s) -3.01 -0.51 -0.39; Si(s) -1.46 1.82 -0.08; Mo(s) -3.85 2.63 -0.59; Si(s) -5.49 4.49 0.00; F(l) 0.51 -2.66 3.06; F(l) -6.56 5.25 2.89; F(l) -0.84 3.67 2.17"}}, "notes": ["In RPBE the reactant lies above the free molecule at this structure, so barriers and rates from that state mean little there."], "doubts": ["Some of these results are doubtful; see the notes after them."], "notes_on_the_results": {"doubts": ["In rev-vdW-DF2 3 of 7 starts of SiH2Cl2* didn't stay as they were. The lowest of those became SiHCl2* + H*, 0.08 eV above the given state, which may be short-lived.", "In rev-vdW-DF2 2 of 3 starts of SiH2Cl2* on the clean face didn't stay as they were. The lowest of those became SiHCl2* + H*, 0.31 eV above the given state, which may be short-lived."]}, "run_times": ["a search for a fragment's layers with the learned potential PET-MAD (120 atoms): 2,661 s on 16 vCPUs (AMD EPYC).", "anneals by molecular dynamics, and relaxations with a learned potential, and not DFT (92 atoms): 115 s on one shared H100.", "relaxations with a learned potential, and not DFT (92 atoms): 2 s on one shared H100.", "rev-vdW-DF2 relaxation of a slab in our DFT code, 5 runs (92 atoms): 83 to 126 s each on 16 vCPUs (AMD EPYC).", "rev-vdW-DF2 single point on a slab in our DFT code, with a search for lower electronic states, 4 runs (92 to 97 atoms): 53 to 796 s each on 16 vCPUs (AMD EPYC, Intel Xeon).", "a search for a fragment's poses with the learned potential PET-MAD (77 atoms): 263 s on 16 vCPUs (AMD EPYC).", "a search for a step's saddles with the learned potential PET-MAD, 2 runs (77 to 97 atoms): 544 to 1,526 s each on 16 vCPUs (AMD EPYC).", "a search for a fragment's poses among spectators with the learned potential PET-MAD (97 atoms): 1,148 s on 16 vCPUs (Intel Xeon).", "rev-vdW-DF2 search for a saddle and its ends in our DFT code, with the learned potential PET-MAD choosing the steps (97 atoms): 479 s on 16 vCPUs (AMD EPYC).", "r²SCAN+rVV10 single point on a slab in our DFT code, with a search for lower electronic states, 2 runs (92 to 97 atoms): 255 to 270 s each on 16 vCPUs (AMD EPYC, Intel Xeon).", "optB88-vdW single point on a slab in our DFT code, with a search for lower electronic states, 2 runs (92 to 97 atoms): 151 to 302 s each on 16 vCPUs (Intel Xeon).", "RPBE single point on a slab in our DFT code, with a search for lower electronic states, 2 runs (92 to 97 atoms): 47 to 54 s each on 16 vCPUs (AMD EPYC).", "rev-vdW-DF2 force constants of an adsorbate by finite differences in our DFT code (97 atoms): 1,575 s on 16 vCPUs (Intel Xeon)."]}